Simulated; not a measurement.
{"formula": "FeICl5", "space_group": "C2/c", "property": "band gap", "method": {"name": "HSE06, without phonons or spin–orbit coupling, but for the values that name the coupling", "program": "dft", "known_error": "In our tests on 44 magnetic insulators of 3d metals, HSE06 missed the measured gap, mostly an edge of absorption, by 0.7 eV on average, and was usually too wide."}, "notes": ["The least direct gap is taken within one spin.", "HSE06 can hold up moments and open a false gap in a compound that is really a metal, as many with one d electron or a mixed valence are.", "That is with the moments along c, and is only an estimate, since a magnet's band edges may be other states in the two methods.", "Coordinates of k are in the reciprocal axes of the conventional cell.", "The remaining notes are on the crystal's structure and ground state.", "r²SCAN+U+rVV10 can choose the wrong magnetic order, or give one to a crystal that really has none."], "caution": "The crystal's structure or ground state is in some doubt; see the notes after the results.", "values": {"band_gap_eV": 0.88, "gap_type": "between opposite spins", "valence_top_at": "zone-boundary point k = (0, 1, 0)", "conduction_bottom_at": "zone-boundary point k = (0, 1, 0)", "least_direct_gap_eV": 1.53, "least_direct_gap_at": "zone-boundary point k = (0, 1, 0)", "band_gap_with_spin_orbit_eV": 0.84, "sizes_of_the_largest_moments_within_atomic_spheres_μB": {"Fe": 3.89, "I": 0.32, "Cl": 0.17}}, "structure": {"cell": {"a": 7.944, "b": 12.245, "c": 8.651, "beta": 90.79}, "sites": [["Fe", "4e", 0, 0.2722, 0.25], ["I", "4a", 0, 0, 0], ["Cl", "4e", 0, 0.887, 0.25], ["Cl", "8f", -0.0828, 0.3666, 0.0517], ["Cl", "8f", 0.2097, 0.1597, 0.1785]], "relaxed_in": "r²SCAN+U+rVV10 (U = 2.5 eV on Fe)", "starting_structure": "a calculated one from the Alexandria database"}, "ground_state": {"method": "r²SCAN+U+rVV10", "program": "dft", "energy_above_hull_meV_per_atom": 154, "band_gap_eV": 0.28, "band_gap_with_spin_orbit_eV": 0.24, "magnetic_order": "ferromagnetic", "kind_of_order_is_decided_in_this_method": false}, "notes_on_the_results": {"notes": ["The valence top is in the minority spin, and the conduction bottom in the other.", "The gap with spin–orbit coupling is HSE06's, less the 0.04 eV that the coupling takes from the gap in r²SCAN+U+rVV10 on this structure.", "The remaining notes are on the crystal's structure and ground state.", "The crystal's relaxation moved far from the starting structure.", "The magnetic order is undecided, since the lowest states are too close to rank with confidence.", "The gap depends on the order: in r²SCAN+U+rVV10 and on the same k-points, another state, with opposed spins and no net moment, has a gap that is 0.12 eV wider."]}, "run_times": {"this_property": ["HSE06 single point with band energies, 3 runs (14 atoms, 3×3×3 k-mesh, spin-polarised): from 58 s to 1.7 min (both of those: bands at 6 k-points) on 16 vCPUs (Intel Xeon), summing to 3.8 min.", "PBEsol+U single point, 2 runs (14 atoms, 8 k-points, spin-polarised): 16 to 22 s each on 4 vCPUs (Intel Xeon).", "PBEsol+U search for the lowest filling of the orbitals (14 atoms, 8 k-points, spin-polarised, light settings): 2.0 min on 4 vCPUs (Intel Xeon).", "Together these used 71 vCPU-minutes."]}}